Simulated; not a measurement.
{"series": "on amorphous InGaZnO₄ with 6.9 OH per nm²: M(NMe₂)₄ binds at O–H and loses NMe₂ as HNMe₂", "what_changes": "the central atom M", "about": "These values are gathered from the members' own records, and the series may have further members that aren't given here. A pair of members is compared in the methods that have both. The methods disagree on it if two put it in opposite orders, each by more than any stated margin, and it's otherwise too close to tell if one is within that margin. Signs are counted likewise. A percentage is null where the mean size is within the margin. Agreement between methods doesn't show that they're right.", "quantities": [{"quantity": "the adsorption energy, in eV", "methods_and_checks": ["Plane-wave PAW DFT on slabs in VASP 6.6.1, with no zero-point terms. A learned potential proposed the structures, r²SCAN+rVV10 converged them, and any other method is a single point on those. This sort of step missed our check against measurements. Against 4 measured apparent activation energies, of silanes with silica's OH and of water with Al–CH₃, with zero-point terms added, r²SCAN+rVV10 was off by 0.27 eV on average (31% of their mean size), and too low in 2. On the same structures the error was 0.26 eV (30%) in HSE06-D3(BJ), 0.28 eV (33%) in rev-vdW-DF2, 0.48 eV (56%) in RPBE. Of 5 differences over 0.3 eV between those cases, r²SCAN+rVV10 had the right sign in 3, and was off by 0.45 eV (55%) on average. One reference was measured in supercritical CO₂, and one is our slope through two measured rates. No barrier of a metal precursor, or on a nitride, was checked. As a rough test of energies, one molecule's ligand exchanges in r²SCAN+rVV10 released this share of a whole cycle's measured heat, which includes the film's condensation: 72% for Al₂O₃. These checks, and any counts of repeated searches, are from calculations in our DFT code, another code. On our DFT code's structures for 81 cases, VASP's barriers and energies differed from that code's by a mean 0.016 eV in r²SCAN+rVV10 (1.4% of their mean size), by 0.009 eV or less in HSE06-D3(BJ) and RPBE (under 1%), and by 0.031 eV in rev-vdW-DF2 (3%). In the 38 quickest of 64 cases that were repeated whole, r²SCAN+rVV10's values differed by a median 0.013 eV (1%). But three of those searches ended with another path or site, and had values up to fourfold, or 1.5 eV, apart. RPBE has no dispersion term, so can put a state that dispersion binds, as it does a large adsorbed molecule, far too high. The methods' agreement is therefore also counted without it."], "agreement": {"margin": 0.03, "all methods but RPBE": {"on_each_pair's_order": {"agree": 1, "disagree": 0}}, "all methods": {"on_each_pair's_order": {"agree": 1, "disagree": 0}}, "HSE06-D3(BJ) against r²SCAN+rVV10": {"on_each_pair's_order": {"agree": 1, "disagree": 0}, "mean_difference": 0.235, "mean_absolute_difference_as_percent_of_the_mean_size": 8.7}, "rev-vdW-DF2 against r²SCAN+rVV10": {"on_each_pair's_order": {"agree": 1, "disagree": 0}, "mean_difference": 0.45, "mean_absolute_difference_as_percent_of_the_mean_size": 16.6}, "RPBE against r²SCAN+rVV10": {"on_each_pair's_order": {"agree": 1, "disagree": 0}, "mean_difference": 3.28, "mean_absolute_difference_as_percent_of_the_mean_size": 121.4}}}, {"quantity": "the reaction energy, in eV"}]}